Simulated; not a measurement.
{"step": "SiH3CH3* → CH3* + SiH3*", "covered_by": "CO*, 9 in the cell, or 7.8 a nm²", "face": "NiSi₂(111)", "about": "Part of a network of reactions for the thermal atomic layer deposition of NiSi2 on itself. The slab was cut from the crystal at rev-vdW-DF2's lattice (a = 5.437 Å), and is 10.9 Å thick, with its lowest 50% of atoms held and Si outermost. In rev-vdW-DF2 it had the lowest surface energy of 18 endings of 9 low-index faces that aren't polar, each in its smallest cell, at chemical potentials midway between those of the film's equilibria with its two neighbouring solids. In rev-vdW-DF2's tests of this slab with Cl, CO and an adatom, a finer k-mesh than the energies' moved an energy of adsorption by up to 0.02 eV (2.5%), a wider cell (where the site was the same) by 0.009 eV (1.1%), and more held layers by 0.01 eV (1.2%), where the percentages are of those energies' mean size.", "method": "Plane-wave PAW DFT in our DFT code. rev-vdW-DF2 made the structures and vibrations, from starts that learned potentials proposed, and r²SCAN+rVV10, optB88-vdW and RPBE are single points on those structures. optB88-vdW is close kin to rev-vdW-DF2, so their agreement shows little. RPBE has no dispersion, so it binds large fragments too weakly, to the slab and to each other. A star marks what is adsorbed. Energies are electronic, with no zero-point energy unless they say so. PET-MAD ran with D3 dispersion. The slab is Ni36Si72, with its lowest 54 atoms held, in a cell of 1.15 nm² by 30 Å, with a dipole correction. Its k-mesh is 2×2 shifted for structures and 3×3 shifted for energies, which are extrapolated from a Gaussian smearing of 0.2 eV. Each energy had a search for lower electronic states. rev-vdW-DF2's also tested for a magnet, and the other methods have spin only where it found one. In a bond or a structure the slab's atoms are marked (s) and the layer's (l), and z is from the slab's highest atom under the layer alone. Atoms count as bonded within 1.22 times the sum of their covalent radii plus 0.1 Å, and hollows of different stacking aren't told apart. Wavenumbers are with the slab held still, so by the reduced mass the stretch of a bond to one of its atoms is too low, by up to about half where that atom is much the lighter. The layer is held still too, so the stretch of a heavy atom's bond to one of its light atoms can be several times too low. The layer's copies are spectators, and whatever the equation names is added to them. Every structure has that same count, which stay whole on the slab but are arranged anew, and its energy is taken against the layer alone, as its own search arranged it, which needn't be the lowest way. What is added can squeeze the spectators into the rest of a small cell, which can cost more than on a wide face at this coverage. Only a metal atom that is added, bare or in a complex, may bond to spectators, and not if one of its ligands is their like. Any other bond to one counts as another species, and so as another step. Whether such a layer would form, or last at a process's temperature, isn't tested here. Each reactant and product is at its lowest found, in a cell of its own with the whole layer. But SiH3CH3* was sought by landing the free molecule, so a lower form may lie behind a barrier. A path may pass through such a form, and the values still count from the given one.", "the_layer_alone_in_rev-vdW-DF2": {"copies_by_their_bonds": {"C to 1 Si": 5, "C to 1 Ni and 1 Si": 4}}, "search": "The learned potential PET-MAD began 18 scans and 40 guesses with the bonds half made, tried tops in 112 further arrangements of the spectators, and refined the lowest.", "known_errors": ["Against 15 barriers of small molecules on Ru, Rh, Ir and NiAl, derived from measurements (three are those of functionals that match molecular beams, one of them RPBE), the mean absolute error was 0.41 eV (46% of the mean size) in rev-vdW-DF2, 0.50 (55%) in r²SCAN+rVV10, 0.35 (39%) in optB88-vdW and 0.16 (18%) in RPBE. On average rev-vdW-DF2 put the 7 from the gas 0.56 eV (77%) too low, the 5 splittings on the surface 0.29 eV (31%) too low and the 3 recombinations 0.28 eV (22%) too high. In rev-vdW-DF2, 29 differences between them of over 0.2 eV (0.87 on average) were 58% off, and 86% had the right sign. So rev-vdW-DF2 missed our pass mark (0.2 eV and 25%, with differences under 50% off and 85% right in sign). RPBE met it. Trends between faces are barely tested. No measured case had a halogen, a precursor or a large ligand, or was on Mo or a silicide.", "That check is of clean faces. Among spectators only two values were checked, water's binding among O on Ru and CO's barrier to burning among O on Rh (with 0.44 of a layer, against the measured 0.5), and the mean absolute error was 0.18 eV (20% of the mean size) in rev-vdW-DF2, 0.33 (37%) in r²SCAN+rVV10, 0.18 (21%) in optB88-vdW and 0.27 (30%) in RPBE. These are too few for a pass.", "A lower arrangement may exist. A fragment that is no step's reactant has seldom had such a start.", "Of 161 random states and tops on covered faces, a search twice as long from another seed found one lower by over 0.1 eV for 29 (18%), by 1.12 eV at most, and only a higher one for 25. It found one for 1 of the 2 that had none.", "In 14 random cases with no spin in the narrower cells, VASP's r²SCAN+rVV10 gave the saddles' heights over their two ends within 0.008 eV of this program's on average (1.0% of their mean size), and 0.04 eV at worst."], "outcome": "Its barrier is unknown, which doesn't show that the step is slow. At the top that was found, a spectator had reacted or been pushed off, or an atom of the slab had left its site. That may mean that the layer leaves it no room or reacts with it, or only that the search failed.", "reaction_energy_eV": {"covered": {"r²SCAN+rVV10": -0.85, "optB88-vdW": -0.62, "RPBE": -0.19, "signs": "agree"}, "clean": {"rev-vdW-DF2": -0.86, "r²SCAN+rVV10": -1.09, "optB88-vdW": -0.84, "RPBE": -0.67}}, "doubts": ["Some of these results are doubtful; see the notes after them."], "notes_on_the_results": {"doubts": ["In rev-vdW-DF2 3 of 6 starts of SiH3CH3* didn't stay as they were. The lowest of those bonded to a spectator, or changed or pushed off one, 0.57 eV below the given state, which may be short-lived.", "CH3*, with the layer, moves an atom of the slab by about 0.77 Å, so it doesn't simply lie on the face as that was cut.", "The layer itself may not last. In rev-vdW-DF2 a structure of it in which two copies came within bonding distance lay 0.56 eV lower, and was set aside."]}, "run_times": ["a search for a fragment's layers with the learned potential PET-MAD (144 atoms): 4,482 s on 16 vCPUs (AMD EPYC).", "anneals by molecular dynamics, and relaxations with a learned potential, and not DFT (126 atoms): 130 s on one shared H100.", "relaxations with a learned potential, and not DFT (126 atoms): 2 s on one shared H100.", "rev-vdW-DF2 relaxation of a slab in our DFT code, 4 runs (126 atoms): 281 to 413 s each on 16 vCPUs (AMD EPYC).", "rev-vdW-DF2 single point on a slab in our DFT code, with a search for lower electronic states, 4 runs (126 to 134 atoms): 54 to 1,191 s each on 16 vCPUs (AMD EPYC, Intel Xeon).", "a search for a fragment's poses with the learned potential PET-MAD (116 atoms): 370 s on 16 vCPUs (AMD EPYC).", "a search for a step's saddles with the learned potential PET-MAD, 2 runs (116 to 134 atoms): 2,774 to 5,909 s each on 16 vCPUs (AMD EPYC, Intel Xeon).", "a search for a fragment's poses among spectators with the learned potential PET-MAD (134 atoms): 921 s on 16 vCPUs (AMD EPYC).", "rev-vdW-DF2 search for a saddle and its ends in our DFT code, with the learned potential PET-MAD choosing the steps (134 atoms): 1,528 s on 16 vCPUs (AMD EPYC).", "r²SCAN+rVV10 single point on a slab in our DFT code, with a search for lower electronic states, 2 runs (126 to 134 atoms): 183 to 723 s each on 16 vCPUs (AMD EPYC, Intel Xeon).", "optB88-vdW single point on a slab in our DFT code, with a search for lower electronic states, 2 runs (126 to 134 atoms): 225 to 231 s each on 16 vCPUs (Intel Xeon).", "RPBE single point on a slab in our DFT code, with a search for lower electronic states, 2 runs (126 to 134 atoms): 95 to 286 s each on 16 vCPUs (AMD EPYC, Intel Xeon).", "rev-vdW-DF2 force constants of an adsorbate by finite differences in our DFT code, 2 runs (134 atoms): 448 to 1,450 s each on 16 vCPUs (AMD EPYC, Intel Xeon)."]}